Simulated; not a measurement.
{"formula": "PbSe", "space_group": "Fm-3m", "property": "relaxed structure and ground state", "method": {"name": "optB86b-vdW", "program": "VASP 6.6.1", "in_general": "The crystal is relaxed with density functional theory in VASP, a plane-wave PAW code, using optB86b-vdW, a nonlocal van der Waals functional, with spin. DFT starts from a learned potential's guess (PET-MAD or PET-OMat) where that lies near the starting structure, and from the starting structure too where the guess goes far. A few collinear magnetic orders are tried wherever a moment survives, and the relaxation keeps the starting symmetry unless such an order lowers it. All this is at 0 K, for perfectly ordered crystals, without zero-point energy, spin–orbit coupling or a Hubbard U. VASP gives the energies, forces and stresses, and our own optimiser moves the atoms and the cell, with the stress corrected for the finite cutoff.", "caveats": ["Spin–orbit coupling, which is left out, may narrow or close this gap. In our tests on 186 insulators with lead, pooled over methods from PBE and r²SCAN to hybrids and G₀W₀, it took 0.3 eV off the gap in the median, and up to 1.4."]}, "values": {"volume_Å3_per_atom": 29.14, "density_g_per_cm3": 8.15, "formation_energy_eV_per_atom": -0.564, "band_gap_eV": 0.34, "least_direct_gap_eV": 0.34, "magnetic_order": "none"}, "structure": {"cell": {"a": 6.154}, "sites": [["Pb", "4a", 0, 0, 0], ["Se", "4b", 0.5, 0.5, 0.5]], "relaxed_in": "optB86b-vdW", "starting_structure": "a measured one from the Crystallography Open Database", "before_relaxation": {"space_group": "Fm-3m", "cell": {"a": 6.121}, "sites": [["Pb", "4a", 0, 0, 0], ["Se", "4b", 0.5, 0.5, 0.5]]}}, "measured": ["Measured at 298 K: a = 6.121 Å (Noda et al., Acta Crystallographica C, 1987; COD 9011360). The relaxed volume is 1.6% larger."], "notes_on_the_results": {"notes": ["Relaxed PbSe: space group Fm-3m, 2 atoms in the primitive cell, 29.14 Å³ per atom, 8.15 g/cm³", "Neighbours: Pb has 6 Se at 3.08 Å [PbSe₆ octahedron]. Se has 6 Pb at 3.08 Å.", "Formation energy: −0.564 eV per atom, from fcc Pb (space group Fm-3m) and trigonal Se (space group P3_121).", "Magnetism: no moments survive from a start with parallel spins.", "Band gap (optB86b-vdW): 0.34 eV, direct, at L. Spin–orbit coupling, which is left out, may narrow or close this gap. In our tests on 186 insulators with lead, pooled over methods from PBE and r²SCAN to hybrids and G₀W₀, it took 0.3 eV off the gap in the median, and up to 1.4."]}, "run_times": {"this_calculation": ["VASP, optB86b-vdW single point, 2 runs (2 atoms): 17 s (7×7×7 k-mesh) and 19 s (5×5×5 k-mesh, spin-polarised, light settings) on 16 vCPUs (AMD EPYC).", "The learned potential PET-OMat, finite-difference Hessian to precondition DFT's relaxation (2 atoms): 9 s on 4 vCPUs (AMD EPYC).", "VASP, optB86b-vdW relaxation (2 atoms, 5×5×5 k-mesh, 3 steps): 29 s on 16 vCPUs (AMD EPYC).", "VASP, optB86b-vdW single point with band energies (2 atoms, 7×7×7 k-mesh, bands at 79 k-points): 25 s on 16 vCPUs (AMD EPYC).", "Together these used 25 vCPU-minutes."]}}